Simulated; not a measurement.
{"formula": "C14H12Br2HgN2O4", "space_group": "C2/c", "property": "Bader charges", "method": {"name": "r²SCAN+rVV10, with Bader's analysis of the density", "program": "our DFT code", "known_error": "In our tests on over 100 crystals, our DFT code's and VASP's mean charges of an element differed by 0.01 e in the median, and by about 0.3 e at most, in perchlorates, where our DFT code's match a calculation with all the electrons."}, "notes": ["Sites are numbered by element in the order of the structure's list, and are given only where an element's atoms differ by 0.05 e or more.", "A Bader charge is not an oxidation state: in a salt it's usually smaller, and in an alloy it also counts how the atoms share the space.", "Our own script averages the atoms' charges, and gives any maximum of the density on a bond between two like atoms of a non-metal or metalloid to those atoms.", "The values leave out spin–orbit coupling.", "The remaining notes are on the crystal's structure and ground state.", "The gap in r²SCAN+rVV10 is typically 20 to 30% too narrow, by our tests."], "structure": {"cell": {"a": 22.808, "b": 4.679, "c": 15.395, "beta": 104.53}, "sites": [["N", "8f", 0.072, 0.2194, 0.2065], ["H", "8f", 0.0234, 0.2018, 0.0744], ["H", "8f", 0.0883, 0.1772, 0.5324], ["H", "8f", 0.1255, 0.2166, 0.3361], ["H", "8f", 0.1757, 0.3683, 0.6531], ["H", "8f", 0.1994, 0.2435, 0.0494], ["H", "8f", 0.2169, 0.462, 0.486], ["Hg", "4e", 0, 0.5368, 0.25], ["C", "8f", 0.0619, 0.114, 0.1233], ["C", "8f", 0.0983, 0.0962, 0.6004], ["C", "8f", 0.1191, 0.1241, 0.2698], ["C", "8f", 0.1463, 0.2015, 0.6665], ["C", "8f", 0.1573, 0.0878, 0.7527], ["C", "8f", 0.2071, 0.2055, 0.8243], ["C", "8f", 0.2351, 0.352, 0.0264], ["O", "8f", 0.2195, 0.0402, 0.8984], ["O", "8f", 0.2331, 0.4268, 0.8178], ["Br", "8f", 0.0645, 0.3445, 0.9045]], "relaxed_in": "r²SCAN+rVV10", "starting_structure": "a measured one from the Crystallography Open Database"}, "values": {"mean_charges_e": {"N": -1.33, "H": 0.09, "Hg": 0.78, "C": 0.46, "O": -1.18, "Br": -0.47}, "charges_of_unlike_sites_e": {"C1": 0.53, "C2": -0.01, "C3": 0.57, "C4": 0.0, "C5": 0.02, "C6": 1.64, "C7": 0.45, "O1": -1.14, "O2": -1.22}, "mean_basin_volumes_Å3": {"N": 13.7, "H": 6.4, "Hg": 23.8, "C": 9.0, "O": 15.7, "Br": 38.4}}, "ground_state": {"method": "r²SCAN+rVV10", "program": "our DFT code", "energy_above_hull_meV_per_atom": 248, "magnetic_order": "none"}, "run_times": {"this_property": ["Our DFT code, r²SCAN+rVV10 single point with Bader charges (70 atoms, 60 k-points): 42 s on 16 vCPUs (AMD EPYC)."]}}